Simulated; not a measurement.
{"reaction": "BiH2(NEtMe) → BiH + HNEtMe", "what": "Reductive elimination of H–NEtMe from (ethylmethylamido)dihydridobismuth, in the gas", "ligands": {"NEtMe": "ethylmethylamido"}, "about": "Each species is calculated as one uncharged molecule in vacuum, in its lowest form found, whatever its form in a real solid, liquid or vapour. Molecules are chosen to fill series, and some have never been made.", "series": ["Reductive elimination of H–NEtMe from MH2(NEtMe), in the gas", "Reductive elimination of H–X from BiH2X, in the gas"], "method": {"program": "The DFT code, in Gaussian basis sets, with all electrons and scalar relativity (X2C).", "structures": "Shapes, conformers and spins were searched with the learned potential OrbMol-v2. The lowest few of each spin were then relaxed in PBE0-D3(BJ), which also gave the harmonic vibrations. That used x2c-TZVPPall on C and H, and the energies' basis on other atoms.", "energies": "Single points on those structures, each with a search for lower electronic states, in x2c-TZVPPall (quadruple zeta from K on) with added diffuse functions, and with no counterpoise correction. Open shells are unrestricted, and so is a singlet where that lowers it. Each species has the spin that is lowest in ωB97M-V, which is the main method. ωB97M(2) is a double hybrid.", "CCSD(T)": "On restricted Hartree–Fock orbitals, in x2c-TZVPPall, plus MP2's change on going to x2c-QZVPPall with added diffuse functions. Hf to Hg instead have cc-pwCVTZ-PP and cc-pwCVQZ-PP, with core potentials. The valence is correlated, with any shells just under it, and the rest is frozen. It isn't extrapolated to a complete basis.", "thermal_terms": "An ideal gas at 1 bar, of rigid rotors with PBE0-D3(BJ)'s unscaled harmonic vibrations. The entropy of modes under about 100 cm⁻¹ is damped by Grimme's formula. Only one conformer counts, so entropies and free energies of floppy molecules are rough. All the methods share these terms, and the spin–orbit shift.", "charges_and_bond_orders": "Intrinsic charges and spin populations come from the DFT code's own form of intrinsic atomic orbitals, and bond orders are Wiberg–Mayer indices in similar orbitals.", "spin_orbit_coupling": "Its shift is that of self-consistent two-component PBE0, in a triple-zeta basis with spin–orbit core potentials on heavy atoms. A light degenerate radical has its first-order lowering instead, and a free F, Cl or Br atom has its hydride's shift plus that lowering (an atom's from the DFT code's built-in PBE atom)."}, "check_against_measurements": "This reaction counts as unchecked, as the check had too few cases like it. On 16 measured enthalpies of reductive elimination (of H2, CH4, SiH4 or a halogen, mostly from groups 13 and 14), ωB97M-V is off by a mean of 11 kJ/mol (3.7%), and passes the marks that were set beforehand.", "check_of_the_search": "Of 139 random reactions that were searched again, with 2.5 times the effort and other random starts, 0 of 263 species and 2 of 32 saddles came out over 4 kJ/mol lower. The largest fall in a barrier was 41 kJ/mol (13%). The reaction enthalpies moved by a mean of 0.1 kJ/mol (0.04%). That leaves out 1 whose repeat hadn't ended.", "doubts": ["BiH has a degenerate ground state, whose spin–orbit lowering (about 30 kJ/mol to first order) is treated only roughly, and may be missed in part or wholly. Every method shares that error."], "products_less_reactants": {"enthalpy_at_298_K_kJ_per_mol": {"ωB97M-V": -24.7, "PBE0-D3(BJ)": -19.5, "r²SCAN-D4": -21.4, "ωB97M(2)": -18.0, "CCSD(T)": -18.8}, "agreement": "The 5 values agree on its sign. They span 7 kJ/mol, or 27% of ωB97M-V's.", "its_parts_kJ_per_mol": {"ωB97M-V electronic energy": 9.8, "spin–orbit shift": -44.5, "PBE0-D3(BJ) zero-point energy": 7.6, "heating to 298 K": 2.3}, "PBE0-D3(BJ)_entropy_at_298_K_J_per_mol_K": 141, "ωB97M-V_Gibbs_energy_at_1_bar_kJ_per_mol": {"298 K": -67, "500 K": -95, "700 K": -123}, "D3(BJ)_dispersion's_part_of_PBE0's_value_kJ_per_mol": 13.6}, "barrier": {"path": "One step, in the reactant's spin, in which a hydrogen moves from the centre to the ligand, which leaves. No other mechanism was searched, and one may be faster. No saddle in the product's spin was searched, nor the crossing to it, so the real rate may be higher or lower by powers of ten.", "search": "It's the lowest found in 24 tries with the learned potential OrbMol-v2, refined in PBE0-D3(BJ). Only the potential's own saddle, which lies close by, was followed downhill to both sides.", "check_against_measurements": "This reaction counts as unchecked, as the check had too few cases like it. A check on 9 measured activation energies (of β-hydride elimination from alkyls of B, Al and Ga, and of the decay of SiH4, Si2H6 and GeH4) missed its marks, as only 5 gave a saddle in PBE0. With ωB97M-V added for such saddles, 9 of the same cases give one, and ωB97M-V is off by a mean of 10 kJ/mol (6.3%), and most on Si2H6, whose saddle lies under its products. Its changes between like molecules are 83% off, and too few are clear for a verdict.", "notes": ["The saddle is a singlet, and leads to products of that spin or to their complex. Reaching the triplet product needs a change of spin, and a saddle in that spin may lie lower."], "from_the_separate_reactants_to_the_saddle_without_tunnelling": {"enthalpy_at_298_K_kJ_per_mol": {"ωB97M-V": 138.0, "PBE0-D3(BJ)": 126.3, "r²SCAN-D4": 122.0, "ωB97M(2)": 133.3, "CCSD(T)": 129.0}, "agreement": "The 5 values agree on its sign. They span 16 kJ/mol, or 12% of ωB97M-V's.", "its_parts_kJ_per_mol": {"ωB97M-V electronic energy": 152.9, "spin–orbit shift": -10.5, "PBE0-D3(BJ) zero-point energy": -3.8, "heating to 298 K": -0.6}, "PBE0-D3(BJ)_entropy_at_298_K_J_per_mol_K": -3, "ωB97M-V_Gibbs_energy_at_1_bar_kJ_per_mol": {"298 K": 139, "500 K": 140, "700 K": 141}, "D3(BJ)_dispersion's_part_of_PBE0's_value_kJ_per_mol": -0.8}, "saddle_in_PBE0-D3(BJ)": {"imaginary_wavenumber_cm⁻¹": 1391, "breaking": [{"bond": "Bi–H", "length_Å": 1.859, "order": 0.73}, {"bond": "Bi–N", "length_Å": 2.295, "order": 0.84}], "forming": [{"bond": "N–H", "length_Å": 1.563, "order": 0.24}], "moving_hydrogen's_intrinsic_charge_e": 0.1, "centre's_intrinsic_charge_e": 0.22, "atoms_Å": "Bi 0.000 0.000 0.000; H 0.127 0.849 1.571; H -1.840 -0.048 0.261; C -0.102 -2.462 2.685; C -1.387 -1.743 2.314; N -1.540 -1.437 0.911; C -1.754 -2.555 0.033; H -0.037 -3.444 2.213; H -0.039 -2.604 3.765; H 0.770 -1.878 2.376; H -1.455 -0.803 2.869; H -2.252 -2.350 2.618; H -2.626 -3.132 0.364; H -0.896 -3.241 -0.037; H -1.966 -2.190 -0.977"}}, "rates": {"method": "Transition-state theory for this one path, with no tunnelling or recrossing. It's capped where the step or its reverse would outrun the collisions of hard spheres 5 Å across. No saddle in the product's spin was searched, nor the crossing to it, so the real rate may be higher or lower by powers of ten. It's the forward rate alone, in the high-pressure limit, so a small molecule at a reactor's pressure can be far slower, and a surface far faster. The rates aren't checked against measurements, and an error of 10 kJ/mol changes one 8-fold at 300 °C. The methods share their entropies, whose error can be tenfold too, and isn't in the spread.", "200 °C": {"log10_of_the_rate_per_s": {"ωB97M-V": -2.4, "PBE0-D3(BJ)": -1.1, "r²SCAN-D4": -0.6, "ωB97M(2)": -1.9, "CCSD(T)": -1.4}, "spread_across_methods_in_powers_of_ten": 1.8, "in_ωB97M-V": {"set_by": "the saddle", "ΔH_kJ_per_mol": 137, "log10_of_the_prefactor_of_exp(−ΔH/RT)_per_s": 12.7}}, "300 °C": {"log10_of_the_rate_per_s": {"ωB97M-V": 0.3, "PBE0-D3(BJ)": 1.4, "r²SCAN-D4": 1.8, "ωB97M(2)": 0.8, "CCSD(T)": 1.2}, "spread_across_methods_in_powers_of_ten": 1.5, "in_ωB97M-V": {"set_by": "the saddle", "ΔH_kJ_per_mol": 136, "log10_of_the_prefactor_of_exp(−ΔH/RT)_per_s": 12.8}}, "400 °C": {"log10_of_the_rate_per_s": {"ωB97M-V": 2.3, "PBE0-D3(BJ)": 3.2, "r²SCAN-D4": 3.5, "ωB97M(2)": 2.6, "CCSD(T)": 3.0}, "spread_across_methods_in_powers_of_ten": 1.2, "in_ωB97M-V": {"set_by": "the saddle", "ΔH_kJ_per_mol": 136, "log10_of_the_prefactor_of_exp(−ΔH/RT)_per_s": 12.8}}}, "species": [{"species": "BiH2(NEtMe)", "name": "(ethylmethylamido)dihydridobismuth", "formula": "C3H10BiN", "spin": "singlet", "starts_relaxed": {"by the learned potential": 32, "by DFT, until clearly higher": 3}, "in_PBE0-D3(BJ)": {"bonds_to_the_centre": [{"ligand": "H", "count": 1, "distances_Å": {"Bi–H": 1.81}, "bond_order": 0.93, "relaxed_force_constant_N_per_m": 177, "ligand's_intrinsic_charge_e": -0.14}, {"ligand": "H", "count": 1, "distances_Å": {"Bi–H": 1.788}, "bond_order": 0.97, "relaxed_force_constant_N_per_m": 196, "ligand's_intrinsic_charge_e": -0.11}, {"ligand": "NEtMe", "count": 1, "distances_Å": {"Bi–N": 2.153}, "bond_order": 0.86, "relaxed_force_constant_N_per_m": 205, "ligand's_intrinsic_charge_e": -0.32}], "angles_degrees": {"H–Bi–H": [90], "H–Bi–N": [90, 95]}, "centre's_charge_e": {"intrinsic": 0.57, "Bader": 1.06}, "dipole_moment_D": 0.98, "highest_filled_level_eV": -6.13, "orbital_gap_eV": 5.44, "zero_point_energy_kJ_per_mol": 321.0, "entropy_at_298_K_J_per_mol_K": 382, "strongest_harmonic_infrared_bands_[cm⁻¹,km/mol]": [[1741, 258], [1824, 241], [2918, 83], [2945, 87], [3112, 56]], "atoms_Å": "Bi 0.000 0.000 0.000; H 0.446 -1.716 0.367; H 1.402 0.558 0.959; C -3.351 0.348 0.354; C -2.628 -0.285 1.525; N -1.284 0.224 1.714; C -0.709 -0.287 2.938; H -2.895 0.083 -0.605; H -4.388 0.011 0.319; H -3.341 1.435 0.441; H -2.651 -1.386 1.427; H -3.187 -0.061 2.444; H -0.595 -1.384 2.948; H 0.274 0.153 3.111; H -1.354 -0.016 3.784"}}, {"species": "BiH", "name": "bismuth monohydride", "formula": "HBi", "spin": "triplet", "⟨S²⟩_in_ωB97M-V": 2.005, "spins_tried": ["singlet", "triplet"], "starts_relaxed": {"by the learned potential": 18, "by DFT, until clearly higher": 2}, "in_PBE0-D3(BJ)": {"bonds_to_the_centre": [{"ligand": "H", "count": 1, "distances_Å": {"Bi–H": 1.792}, "bond_order": 0.99, "relaxed_force_constant_N_per_m": 194, "ligand's_intrinsic_charge_e": -0.09}], "centre's_charge_e": {"intrinsic": 0.09, "Bader": 0.29}, "centre's_intrinsic_spin_population": 2.06, "dipole_moment_D": 0.66, "highest_filled_level_eV": -6.15, "orbital_gap_eV": 3.42, "zero_point_energy_kJ_per_mol": 10.8, "entropy_at_298_K_J_per_mol_K": 214, "strongest_harmonic_infrared_bands_[cm⁻¹,km/mol]": [[1811, 232]], "atoms_Å": "Bi 0.000 0.000 0.000; H -0.210 0.771 1.604"}}, {"species": "HNEtMe", "name": "ethylmethylamine", "formula": "C3H9N", "smiles": "CCNC", "spin": "singlet"}], "run_times": ["search over shapes, conformers and spins, with the learned potential OrbMol-v2, 3 runs (2 to 15 atoms): 14 to 51 s each on 4 vCPUs (AMD EPYC).", "PBE0-D3(BJ) relaxations and vibrations, in the DFT code (15 atoms): 230 s on 8 vCPUs (AMD EPYC).", "single points in four functionals, with PBE0's charges and bond orders, in the DFT code, 2 runs (15 atoms): 126 to 158 s each on 8 vCPUs (AMD EPYC).", "PBE0-D3(BJ) relaxations and vibrations, in the DFT code, 2 runs (2 to 13 atoms): 25 to 52 s each on 4 vCPUs (AMD EPYC).", "single points in four functionals, with PBE0's charges and bond orders, in the DFT code, 2 runs (2 to 13 atoms): 19 to 39 s each on 4 vCPUs (AMD EPYC).", "PBE0 single points without and with spin–orbit coupling, in the DFT code, 4 runs (2 to 15 atoms): 5 to 18 s each on 4 vCPUs (AMD EPYC).", "CCSD(T) in a triple-zeta basis, and MP2 in a quadruple-zeta one, in the DFT code, 2 runs (15 atoms): 91 to 95 s each on 16 vCPUs (AMD EPYC).", "CCSD(T) in a triple-zeta basis, and MP2 in a quadruple-zeta one, in the DFT code (2 atoms): 8 s on 4 vCPUs (AMD EPYC).", "CCSD(T) in a triple-zeta basis, and MP2 in a quadruple-zeta one, in the DFT code (13 atoms): 26 s on 8 vCPUs (AMD EPYC).", "search for the saddle point, with the learned potential OrbMol-v2 (15 atoms): 242 s on 4 vCPUs (AMD EPYC).", "PBE0-D3(BJ) saddle search and vibrations, in the DFT code (15 atoms): 164 s on 8 vCPUs (AMD EPYC)."]}